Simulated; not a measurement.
{"material": "amorphous SiO₂/largely crystalline HfO₂ with an oxide layer of 50% Ge and 50% Rb, at 3.6×10¹⁴ cations/cm²", "family": "thinner and thicker dipole layers between amorphous silica and largely crystalline hafnia", "design": {"dopant": "Rb", "codopant": "Ge", "share": 50, "cations": 4}, "added_cations_1e14_per_cm2": {"Ge": 1.81, "Rb": 1.81}, "method": "Learned potentials made this structure. NEP89 quenched the two films, and PET-MAD relaxed them, and then, with every mass set to 25 u, melted the middle of the stack at 5000 K, held it at 3200 K for 4.5 ps, cooled it to 1400 K in 9 ps and then to 100 K, and relaxed it. r²SCAN at 500 eV (PAW, Γ point, dipole correction) then relaxed it for up to 12 steps, towards 0.12 eV/Å. Atoms tagged 0 stayed where the potentials put them, and those tagged 2 moved as one body. The undoped stacks' and crystalline oxides' values were calculated beforehand in the DFT code, with the same PAW files. A threshold shift is the vacuum step of a blank, which is the same stack with a layer of HfO₂, less this stack's. The blank's layer has as many cations as this one. What HSE06 adds to the blank is taken from a blank with eight. No cell was tested for whether bonds still join the silica to the hafnia.", "check_against_measurements": "At this dose the method failed its check. With La, Al and Y, mean shifts from the blank were 0.165 V off, where predicting no shift gives 0.166, though the three came out in the measured order. From the stack with no layer, which wasn't the check's zero, they were 0.05 V off. The measured values were interpolated or scaled from other doses, and the other elements and quantities are unchecked at this one. No measured shift was compared for Ge. No measured shift was compared for Rb.", "limits": "There is no silicon channel, gate metal or fixed charge, and the layer was put at the interface by hand. The potentials have no explicit long-range electrostatics. PET-MAD's energies favour large dipoles more than r²SCAN's do, so it probably exaggerates differences between layers. The slab's free faces can set its gap. The melt's height is fixed by an assumed volume for each oxide, which the added thickness mostly repeats.", "note": "This is one small glass. Its step scatters from glass to glass by 0.6 to 1.2 V, depending on the layer, so only the mean of many is a prediction. A state's shares are as the DFT code divides it among the atoms, and another division would give other shares.", "zero_of_the_shifts": "The blank only adds HfO₂ to HfO₂, which should shift nothing, yet its vacuum step lies 0.21 ± 0.05 V from that of the stack with no layer, for an unknown cause. So the zero of these shifts is unsure by about that much, and those from the blank were mostly more negative than the measured ones.", "threshold_shift_of_all_cells_V": {"mean": -0.811, "standard_error": 0.086, "cells": 125, "mean_from_the_stack_with_no_layer": -0.596}, "r2SCAN": {"vacuum_step_hafnia_less_silica_eV": -0.346, "slab_gap_eV": 4.431, "highest_filled_state_shares": {"O": 0.95, "Si": 0.0, "Hf": 0.04, "Rb": 0.0, "Ge": 0.0}, "lowest_empty_state_shares": {"O": 0.51, "Si": 0.04, "Hf": 0.38, "Rb": 0.01, "Ge": 0.05}, "threshold_shift_V": -0.737, "largest_force_left_eV_per_angstrom": 0.088, "dopants": {"Ge": {"effective_coordination_number": 3.95, "oxygen_bond_angstrom": 1.734, "share_of_its_oxygens_on_Si": 0.0, "share_of_its_oxygens_on_Hf": 1.0}, "Rb": {"effective_coordination_number": 7.68, "oxygen_bond_angstrom": 3.019, "share_of_its_oxygens_on_Si": 0.62, "share_of_its_oxygens_on_Hf": 0.56}}, "Si_O_Si_bridges": 45, "oxygens_on_one_Si": 6, "O_O_bonds": 0}, "structure_from_the_learned_potentials": {"cell_angstrom": [10.5, 10.5, 28.0], "elements": "O O Si Si Si Si O Si O O O Si O O O O O O O O Si Si Si Si O O O O O O O Si O O O O O O Si O Si O O O Si Si Si Si O O Si Si Si O O O Si O O O O O O Si Si Si O O O O O O Hf O O O Hf O Hf O O Hf Hf O Hf O O O O Hf O Hf Hf O O O O O O O O O O O O O O O O Hf O O Hf Hf O Hf O O O O Hf Hf Hf O Hf Hf Hf Hf O O O O O O Hf O O O O Hf Hf O O Hf O O Rb Ge Rb O Ge O O", "tags": "010000111110011101010010010000100010011011011011111011111011000100110000112111222221222122211122112221212111111212222112121212211211222112112121111111111", "positions_angstrom": [[1.488, 1.186, 6.975], [3.661, 1.332, 10.113], [5.208, 3.607, 6.319], [2.001, 6.512, 8.54], [0.108, 1.765, 7.669], [2.524, 10.424, 6.749], [10.147, 5.7, 11.757], [8.314, 1.763, 12.546], [3.376, 2.463, 12.442], [3.573, 10.247, 12.296], [7.023, 0.819, 12.295], [10.142, 4.735, 7.969], [2.964, 9.984, 8.268], [9.162, 7.338, 9.823], [4.764, 9.474, 10.141], [8.342, 9.52, 13.685], [0.076, 7.246, 5.175], [9.922, 3.992, 13.941], [6.92, 10.474, 6.187], [5.86, 9.048, 12.673], [5.449, 0.636, 6.521], [6.545, 5.991, 6.46], [3.939, 3.982, 12.73], [3.738, 6.014, 6.184], [5.057, 3.62, 7.935], [6.507, 3.726, 9.98], [7.717, 6.801, 5.704], [5.443, 2.107, 5.842], [2.614, 6.814, 5.351], [1.752, 9.341, 5.817], [2.373, 6.934, 10.037], [5.653, 4.68, 8.998], [9.348, 0.839, 7.16], [1.266, 7.563, 7.544], [7.827, 9.157, 11.04], [9.539, 5.99, 7.149], [3.376, 6.123, 7.769], [4.009, 7.549, 11.821], [9.056, 5.854, 10.545], [9.103, 8.836, 6.29], [4.566, 9.076, 11.705], [0.265, 1.753, 9.264], [10.342, 3.314, 7.189], [9.454, 1.324, 11.506], [6.854, 4.219, 11.487], [9.23, 7.217, 6.104], [3.02, 1.135, 11.602], [7.331, 9.719, 12.473], [4.724, 5.614, 9.965], [9.241, 4.722, 9.361], [0.078, 0.776, 10.53], [4.172, 0.146, 9.146], [3.588, 6.264, 10.909], [7.912, 3.276, 12.229], [7.59, 5.661, 11.259], [1.293, 5.896, 13.869], [10.297, 5.464, 13.401], [7.96, 9.428, 8.384], [1.444, 0.781, 11.401], [10.14, 9.792, 9.989], [6.523, 4.466, 5.893], [3.907, 4.44, 5.756], [3.986, 0.092, 6.001], [8.748, 8.922, 9.755], [1.427, 7.761, 5.927], [8.323, 10.082, 6.958], [5.5, 4.187, 12.346], [3.076, 5.036, 11.816], [5.176, 6.732, 5.994], [1.083, 5.178, 8.58], [6.45, 5.825, 8.111], [5.37, 0.556, 8.141], [3.948, 1.115, 18.47], [4.341, 5.552, 16.923], [7.474, 4.28, 21.002], [0.277, 7.202, 17.026], [7.307, 1.386, 18.46], [2.485, 2.507, 18.067], [7.474, 8.061, 22.381], [0.479, 6.814, 20.8], [3.974, 4.286, 21.012], [5.725, 5.396, 21.286], [3.972, 8.064, 22.387], [9.217, 5.761, 19.177], [5.724, 0.152, 21.294], [0.474, 4.285, 21.012], [9.224, 1.515, 22.774], [7.102, 3.724, 15.674], [2.223, 1.52, 22.781], [3.974, 2.816, 22.405], [5.724, 1.517, 22.772], [0.27, 7.952, 18.852], [7.251, 7.231, 18.78], [10.112, 1.691, 16.549], [2.224, 9.212, 22.818], [2.224, 3.964, 22.825], [9.551, 4.742, 16.527], [8.871, 8.347, 18.978], [9.22, 3.96, 22.823], [0.477, 9.539, 21.002], [3.966, 1.567, 20.819], [7.665, 0.78, 16.642], [2.222, 6.77, 22.765], [5.408, 2.58, 17.905], [7.472, 1.562, 20.816], [9.154, 0.757, 19.157], [2.216, 0.364, 19.272], [5.807, 5.537, 19.137], [7.406, 6.154, 17.08], [6.059, 4.383, 17.236], [8.41, 8.643, 16.192], [3.962, 6.815, 20.801], [9.091, 6.83, 16.036], [0.476, 8.062, 22.386], [5.726, 9.208, 22.813], [2.224, 0.158, 21.299], [7.474, 9.535, 20.995], [3.43, 10.49, 16.893], [5.519, 8.068, 18.373], [3.972, 9.539, 21.002], [2.746, 5.755, 15.251], [0.474, 2.815, 22.406], [2.01, 9.12, 16.547], [9.225, 6.765, 22.754], [0.474, 1.207, 18.47], [9.224, 5.396, 21.286], [2.224, 5.402, 21.29], [4.025, 6.781, 18.59], [5.733, 0.299, 19.134], [5.727, 3.962, 22.824], [8.826, 1.541, 14.072], [0.464, 9.744, 17.881], [5.722, 6.768, 22.752], [0.476, 1.567, 20.819], [7.474, 2.813, 22.402], [2.434, 7.998, 18.347], [2.388, 5.341, 19.131], [9.223, 9.205, 22.811], [0.234, 3.429, 18.587], [9.171, 10.33, 15.471], [9.226, 0.152, 21.295], [1.684, 4.684, 16.462], [7.472, 6.808, 20.798], [8.97, 3.071, 15.435], [7.837, 3.41, 18.28], [0.574, 9.709, 15.239], [0.904, 8.537, 12.74], [1.848, 4.096, 18.047], [5.661, 9.205, 15.684], [2.981, 7.727, 15.488], [9.291, 4.356, 18.199], [9.297, 6.546, 14.112], [3.805, 4.409, 14.256]]}, "structure_after_r2SCAN": {"cell_angstrom": [10.5, 10.5, 28.0], "elements": "O O Si Si Si Si O Si O O O Si O O O O O O O O Si Si Si Si O O O O O O O Si O O O O O O Si O Si O O O Si Si Si Si O O Si Si Si O O O Si O O O O O O Si Si Si O O O O O O Hf O O O Hf O Hf O O Hf Hf O Hf O O O O Hf O Hf Hf O O O O O O O O O O O O O O O O Hf O O Hf Hf O Hf O O O O Hf Hf Hf O Hf Hf Hf Hf O O O O O O Hf O O O O Hf Hf O O Hf O O Rb Ge Rb O Ge O O", "tags": "010000111110011101010010010000100010011011011011111011111011000100110000112111222221222122211122112221212111111212222112121212211211222112112121111111111", "positions_angstrom": [[1.488, 1.186, 6.975], [3.657, 1.332, 10.112], [5.208, 3.607, 6.319], [2.001, 6.512, 8.54], [0.108, 1.765, 7.669], [2.524, 10.424, 6.749], [10.051, 5.714, 11.692], [8.213, 1.784, 12.482], [3.357, 2.472, 12.454], [3.536, 10.247, 12.278], [6.96, 0.823, 12.122], [10.142, 4.735, 7.969], [2.964, 9.984, 8.268], [9.133, 7.338, 9.756], [4.746, 9.464, 10.135], [8.314, 9.625, 13.6], [0.076, 7.246, 5.175], [9.731, 4.097, 13.905], [6.92, 10.474, 6.187], [5.82, 9.067, 12.668], [5.449, 0.636, 6.521], [6.545, 5.991, 6.46], [3.869, 4.016, 12.742], [3.738, 6.014, 6.184], [5.057, 3.62, 7.935], [6.455, 3.703, 9.99], [7.717, 6.801, 5.704], [5.443, 2.107, 5.842], [2.614, 6.814, 5.351], [1.752, 9.341, 5.817], [2.368, 6.954, 10.026], [5.653, 4.68, 8.998], [9.348, 0.839, 7.16], [1.266, 7.563, 7.544], [7.765, 9.092, 11.011], [9.539, 5.99, 7.149], [3.376, 6.123, 7.769], [3.998, 7.537, 11.824], [8.981, 5.864, 10.487], [9.103, 8.836, 6.29], [4.528, 9.072, 11.697], [0.238, 1.756, 9.263], [10.342, 3.314, 7.189], [9.443, 1.379, 11.533], [6.773, 4.258, 11.481], [9.23, 7.217, 6.104], [3.0, 1.151, 11.599], [7.281, 9.737, 12.41], [4.717, 5.626, 9.951], [9.2, 4.717, 9.326], [0.044, 0.804, 10.547], [4.172, 0.146, 9.146], [3.572, 6.263, 10.897], [7.832, 3.304, 12.189], [7.504, 5.69, 11.187], [1.157, 5.981, 13.733], [10.149, 5.544, 13.342], [7.96, 9.428, 8.384], [1.423, 0.811, 11.393], [10.094, 9.814, 10.029], [6.523, 4.466, 5.893], [3.907, 4.44, 5.756], [3.986, 0.092, 6.001], [8.726, 8.918, 9.752], [1.427, 7.761, 5.927], [8.323, 10.082, 6.958], [5.436, 4.248, 12.366], [3.026, 5.025, 11.763], [5.176, 6.732, 5.994], [1.083, 5.178, 8.58], [6.45, 5.825, 8.111], [5.37, 0.556, 8.141], [3.555, 1.352, 18.354], [3.995, 5.758, 16.81], [7.053, 4.523, 20.877], [-0.132, 7.385, 16.947], [6.912, 1.596, 18.346], [2.096, 2.739, 17.957], [7.054, 8.304, 22.256], [0.059, 7.057, 20.674], [3.554, 4.529, 20.886], [5.304, 5.639, 21.16], [3.552, 8.307, 22.262], [8.788, 5.981, 19.052], [5.304, 0.395, 21.168], [0.054, 4.528, 20.886], [8.804, 1.758, 22.648], [6.772, 3.899, 15.545], [1.803, 1.763, 22.656], [3.554, 3.059, 22.28], [5.304, 1.76, 22.646], [-0.14, 8.2, 18.74], [6.874, 7.433, 18.642], [9.786, 1.899, 16.468], [1.804, 9.455, 22.693], [1.804, 4.207, 22.699], [9.188, 4.924, 16.414], [8.466, 8.581, 18.88], [8.8, 4.203, 22.698], [0.057, 9.782, 20.876], [3.546, 1.81, 20.693], [7.351, 0.96, 16.559], [1.802, 7.012, 22.639], [5.037, 2.783, 17.755], [7.052, 1.805, 20.691], [8.758, 0.98, 19.05], [1.812, 0.566, 19.136], [5.406, 5.758, 19.012], [7.04, 6.337, 16.945], [5.709, 4.575, 17.088], [8.067, 8.795, 16.068], [3.542, 7.058, 20.676], [8.748, 6.983, 15.895], [0.056, 8.305, 22.261], [5.306, 9.451, 22.688], [1.804, 0.401, 21.174], [7.054, 9.778, 20.87], [3.099, 10.706, 16.775], [5.136, 8.272, 18.232], [3.552, 9.782, 20.876], [2.555, 5.901, 15.165], [0.054, 3.058, 22.28], [1.708, 9.32, 16.466], [8.805, 7.008, 22.628], [0.082, 1.428, 18.376], [8.804, 5.639, 21.16], [1.803, 5.645, 21.165], [3.647, 7.0, 18.481], [5.324, 0.526, 19.012], [5.307, 4.205, 22.699], [8.575, 1.629, 14.049], [0.037, 9.973, 17.692], [5.302, 7.011, 22.626], [0.056, 1.81, 20.693], [7.054, 3.056, 22.276], [2.042, 8.229, 18.257], [1.986, 5.569, 18.997], [8.802, 9.448, 22.686], [-0.156, 3.661, 18.473], [8.953, 10.475, 15.467], [8.805, 0.395, 21.169], [1.357, 4.919, 16.323], [7.052, 7.052, 20.672], [8.644, 3.227, 15.338], [7.451, 3.618, 18.168], [0.341, 9.904, 15.113], [0.737, 8.618, 12.738], [1.448, 4.324, 17.914], [5.349, 9.515, 15.58], [2.658, 7.896, 15.417], [8.894, 4.572, 18.087], [9.15, 6.661, 13.998], [3.664, 4.495, 14.246]]}, "run_times": ["melt and quench of 2 cells with the learned potential PET-MAD, 64 runs (153 atoms): 1,929 to 5,661 s each on 4 vCPUs (AMD EPYC, Intel Xeon).", "r²SCAN relaxation, 128 runs (153 atoms): 96 to 841 s each on 16 vCPUs (AMD EPYC, Intel Xeon).", "HSE06 single point, 4 runs (153 atoms): 446 to 728 s each on 16 vCPUs (AMD EPYC, Intel Xeon)."]}